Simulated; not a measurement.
{"formula": "Zr2FeRh", "space_group": "P4/mmm", "property": "optical response and colour of a metal", "method": {"name": "r²SCAN", "program": "dft", "known_error": "In our tests on 21 metals, its reflectance near 633 nm missed the measured one by 4 percentage points in the median, but by 19 to 28 in copper, TiN and AuAl₂, and in an earlier test by 38 in VN."}, "notes": ["The spectrum is that of independent particles, without local fields or spin–orbit coupling. The free electrons' damping isn't calculated, but taken as 0.1 eV. The transitions between bands are smeared by 0.1 eV, and their lifetimes, which would smooth peaks and dips, are left out.", "A reflectance is a flat surface's at normal incidence, and the colour is that of its mirror reflection in daylight. They and ε are means over polarisations. The film is free-standing and has that mean ε, and the sunlight is AM1.5G. The sphere is far smaller than the wavelength, and a value for a range is a mean over photon energy.", "These are the figures of the magnetic order that is given, and can change much with that order. The plasma energy and colour can be far off if the moments are false.", "The lowest plasmon is taken as the first energy at which ε₁ rises through zero with an ε₂ under 2, or under 5 if that zero is sharp. The strongest peak of energy loss can lie far higher. Over 8 eV ε₁ often grazes zero, so the plasmon can be many eV wide, and another zero could have counted. Its energy hasn't been tested against measurement.", "The remaining notes are on the crystal's structure and ground state.", "r²SCAN puts the magnetic metals Cr, Fe and Co too low in energy beside many of their compounds, so one that has been made can seem unstable, most of all where that element is among its competing phases.", "r²SCAN can give a metal moments that are too large, or that the real one lacks, and can choose the wrong order."], "structure": {"cell": {"a": 3.236, "c": 6.501}, "sites": [["Zr", "2g", 0, 0, 0.2412], ["Fe", "1c", 0.5, 0.5, 0], ["Rh", "1d", 0.5, 0.5, 0.5]], "relaxed_in": "r²SCAN", "starting_structure": "a guess, made by putting other elements into a known structure and scaling its cell"}, "values": {"unscreened_plasma_energy_of_free_electrons_eV": 4.54, "least_unscreened_plasma_energy_over_polarisations_eV": 4.2, "polarisation_of_plasmon_and_onset": "across c", "lowest_plasmon_eV": 12.39, "interband_onset_eV": null, "reflectance_percent": {"450 nm": 48, "550 nm": 49, "633 nm": 52, "650 nm": 53}, "permittivity_at_633_nm": {"ε1": 0.81, "ε2": 18}, "interband_ε2": {"0.5 eV": 60, "0.75 eV": 53, "1 eV": 37, "1.25 eV": 26, "1.5 eV": 23, "2 eV": 18, "3 eV": 16, "5 eV": 13}, "colour_CIELAB": {"L*": 76, "a*": 1, "b*": 2, "C*": 2}, "sunlight_absorbed_by_an_opaque_piece_percent": 42, "daylight_through_a_10_nm_film_percent": 25, "width_of_hyperbolic_range_eV": 0.0, "absorption_of_a_small_sphere_in_water_um2_per_um3": {"400 to 700 nm": 14, "700 to 1350 nm": 5.4}, "mean_interband_ε2_from_800_to_2500_nm": 39}, "ground_state": {"method": "r²SCAN", "program": "dft", "energy_above_hull_meV_per_atom": 45, "magnetic_order": "ferromagnetic"}, "notes_on_the_results": {"notes": ["The free electrons' plasma energy is 4.54 eV (4.7 across c and 4.2 along c). The plasmon is given for light polarised across c, where the crystal conducts best. That polarisation's ε₁ first rises through zero at 2.11 eV, but with an ε₂ of 16 that is too damped to count as a plasmon. The lowest zero that is sharp, or has little loss, is the plasmon at 12.39 eV.", "For light polarised across c, the ε₂ of the transitions between bands is already over 1 at 0.3 eV, the lowest energy that is looked at, so no onset is given. A clear window, in which it stays under 1 just above the plasmon, is looked for only where the plasmon lies under 5 eV.", "At 633 nm, by axis, ε is −1.6 + 18i across c and 5.7 + 19i along c. Depending on the polarisation, it reflects 54% across c and 49% along c, a contrast of 5 points.", "The absorption of a small sphere of it in water has no strong, clear peak between 0.5 and 5 eV, but rises to 43 μm² per μm³ by 5 eV. The sphere's plasmon needs ε₁ near −3.5 and a small ε₂.", "From 1.40 eV to 2.11 eV, ε₁ is negative for one polarisation and positive for another, and that is the widest of several such stretches. But to count as hyperbolic it has to be larger in size than ε₂ in both, and no such range is 0.05 eV wide. Within that stretch it comes nearest at 1.79 eV, where ε is −3.0 + 20i across c and 3.0 + 19i along c."]}, "run_times": {"this_property": ["r²SCAN single point with independent-particle optics (4 atoms, 3,600 k-points, 1,800-point k-mesh for the optics, 73 bands, k·p interpolation between the k-points, spin-polarised): 1.8 min on 4 vCPUs (AMD EPYC)."]}}